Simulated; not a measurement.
{"formula": "BaSeS3", "space_group": "P2_1/m", "property": "refractive index and optical absorption", "method": {"name": "r²SCAN+rVV10 by independent particles, moved to HSE06's gap, without excitons, local fields, phonons or spin–orbit coupling", "program": "dft", "known_error": "In our tests on 54 crystals with direct gaps over 1.2 eV, it missed the refractive index measured below the gap by 3% on average, while Abbe numbers were about a quarter too high, and absorption near the edge was often only half the measured."}, "notes": ["Local fields, which are strong in a molecule or a molecular ion, would lower the index most along its bonds, and can halve the birefringence.", "The onsets share the error of HSE06's gap. In our tests on 150 semiconductors to which it gave 1 to 4 eV, HSE06 missed the measured gap by 0.3 eV on average, and was up to about 1 eV too narrow in ionic ones.", "Coordinates of k are in the reciprocal axes of the conventional cell.", "The remaining notes are on the crystal's structure and ground state.", "The gap in r²SCAN+rVV10 is typically 20 to 30% too narrow, by our tests."], "caution": "Some of these results are doubtful; see the notes after them.", "values": {"refractive_index_at_long_wavelengths": 2.41, "electronic_permittivity": 5.82, "refractive_index_at_589_nm": 2.63, "refractive_index_at_589_nm_by_polarisation": {"at 5° from c": 2.26, "nearly perpendicular to the bc plane": 2.62, "along b": 2.95}, "birefringence_at_long_wavelengths": 0.471, "birefringence_at_589_nm": 0.692, "abbe_number": null, "onset_of_direct_absorption_at_1_per_μm_eV": 2.55, "onset_above_band_gap_eV": 0.55, "onset_of_direct_absorption_at_10_per_μm_eV": 2.97, "direct_absorption_at_589_nm_per_μm": 0.02, "efficiency_of_an_ideal_solar_cell_0.5_μm_thick_by_direct_absorption_percent": 11.2}, "structure": {"cell": {"a": 5.759, "b": 6.669, "c": 7.301, "beta": 107.8}, "sites": [["Ba", "2e", 0.1851, 0.25, 0.2857], ["Se", "2e", 0.4625, 0.25, 0.8575], ["S", "2e", 0.8368, 0.25, 0.8405], ["S", "4f", 0.3069, 0.5116, 0.6809]], "relaxed_in": "r²SCAN+rVV10", "starting_structure": "a calculated one from the Alexandria database"}, "ground_state": {"method": "r²SCAN+rVV10", "program": "dft", "energy_above_hull_meV_per_atom": 71, "magnetic_order": "none"}, "notes_on_the_results": {"notes": ["Every transition is moved up by 0.70 eV, which makes the least direct gap 2.00 eV, as in HSE06. That is also its band gap.", "The transition across r²SCAN+rVV10's least direct gap, at the zone-boundary point k = (0.5, 0, 0), is forbidden or nearly so: its Kane energy 2|p|²/m is under 0.01 eV. The first transition at that point whose mean Kane energy is 1 eV or more lies 1.34 eV higher.", "Direct absorption that is under 1 per μm, but can still matter in a thick piece, begins at the least direct gap of 2.00 eV.", "Some polarisation reaches 1 per μm at 2.30 eV, and at 2.75 eV all of them do, a spread of 0.45 eV. The first polarisation lies along b and the last at 53° from a, 90° apart.", "Up to 9 eV, the mean ε₂, smoothed by 0.1 eV, has peaks of 5.1 at 4.2 eV and 8.7 at 7.1 eV.", "Light of 589 nm lies above the direct gap, so the index there is the real part of a complex one, which we haven't tested and which can change fast with the wavelength. The mean index rises by 0.2578 from 656 to 486 nm, for an Abbe number of 6.3, which doesn't count, since the crystal absorbs at or near those wavelengths.", "Sunlight (AM1.5G) offers 14.6 mA/cm² above the band gap of 2.00 eV, of which a film 500 nm thick on a mirror, with no reflection at its front, absorbs 7.3. With only the radiative loss of a perfect absorber with that gap, a film's efficiency would be 11.2%.", "The remaining notes are on the crystal's structure and ground state.", "Another structure of this formula, one built by analogy with a form of BaTeS₃, in space group Pnma, lies 36 meV per atom below the crystal."]}, "run_times": {"this_property": ["HSE06 single point with band energies (10 atoms, 60 k-points, bands at 5 k-points): 23 s on 16 vCPUs (AMD EPYC).", "r²SCAN+rVV10 single point with independent-particle optics (10 atoms, 60 k-points, 103 bands, k·p interpolation between the k-points): 49 s on 4 vCPUs (AMD EPYC).", "r²SCAN+rVV10 single point with independent-particle optics (10 atoms, 60 k-points, 1 k-point for the optics, 26 empty bands): 24 s on 4 vCPUs (AMD EPYC).", "Together these used 11 vCPU-minutes."]}}